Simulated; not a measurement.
{"formula": "VSi2", "space_group": "P6_422", "property": "barrier to an atom's migration", "of": {"atom": "Si", "mechanism": "vacancy", "path": "the easiest that leads in all three directions"}, "method": {"name": "r²SCAN in a supercell, on paths from nudged elastic bands in the learned potential PET-OMat", "program": "The DFT code, with UPET 0.3.1 and ASE 3.30 for the paths", "known_error": "For vacancies in eight pure metals in our tests, plain r²SCAN missed measured barriers by 0.12 eV on average."}, "notes": ["The barrier is the least energy, above the lowest form of one isolated vacancy, at which the hops that were found join into one network in three directions. The energy to make the vacancy, its binding to other defects, and zero-point motion are left out.", "The supercell has 72 atoms and repeats every 9.1 Å, with the crystal's lattice held. The vacancy is neutral, since the crystal is a metal.", "The potential's own figures and the size corrections come from structures that the learned potential PET-OMat relaxed and DFT didn't. The potential was trained on PBE.", "Each energy has its own size correction, for the strain between the defect and its periodic copies, which the potential finds in a cell of 216 atoms.", "The search follows a limited number of forms and hops, and can miss a lower path.", "Fixed settings of the search for hops, unless a run says otherwise: BFGS relaxes the defect's forms to 0.015 eV/Å or for 150 steps, whichever comes first. Each hop is first relaxed halfway along, in up to 5 of the roomiest ways past the atoms in between. Only hops that may bear on a barrier, and a few more, get a band, by one of those ways. Another way gets one only if its middle lies below that band's top, so a lower way can be missed. A band starts with 5 to 9 images between its ends, and has springs of 1 eV/Å² and the improved tangent. FIRE moves it to 0.3 eV/Å or for 25 steps, and then, with its top image climbing and looser limits for the others, to 0.04 eV/Å or for 80 steps. A band that passes a resting place is split there. A top image that hasn't settled is then moved on its own, by BFGS. A hop is given up if its ends relax to other places, if over 0.12 eV/Å is left on its top image, or if an atom jumps over 2.2 Å between images. In a larger cell BFGS relaxes each form and saddle to 0.01 eV/Å or for 110 steps, with a saddle kept from moving along its band. Any band still running 120 minutes into the search is stopped, and so is any relaxation at 180 minutes.", "Fixed settings of DFT's correction of a hop: it takes up to 10 quasi-Newton steps, which start from the potential's force constants and move no atom over 0.2 Å. They end once the next is predicted to change the energy by under 0.02 eV, or 0.06 after the last that is allowed, and that change is added. A saddle whose first forces reach 0.15 eV/Å (rms) is also tested by a step off it, if any step is left."], "caution": "Some of these results are doubtful; see the notes after them.", "values": {"barrier_in_all_three_directions_eV": 0.82, "hops_calculated_in_DFT": [{"between": "two Si sites", "length_Å": 2.46, "direction": "along ⟨1 −1 2⟩", "saddle_above_the_lowest_form_eV": 0.82}], "neighbours_of_the_moving_atom": {"at_the_limiting_saddle": "2 V at 2.33 Å and 4 Si at 2.49 to 2.59 Å", "nearest_other_atom_there": "V at 3.15 Å", "nearest_V_there_had_they_not_moved": "2.23 Å", "nearest_V_when_it_is_on_its_lattice_site": "5 at 2.49 to 2.65 Å"}, "size_correction_in_the_barrier_eV": 0.01, "by_the_learned_potential_alone": {"barrier_in_all_three_directions_eV": 0.85, "energies_along_the_limiting_hop_without_size_correction_eV": [0.0, 0.26, 0.69, 0.84, 0.65, 0.24, 0.01], "limiting_hop_bows_by_Å": 0.0}}, "structure": {"cell": {"a": 4.53, "c": 6.325}, "sites": [["V", "3c", 0.5, 0, 0], ["Si", "6i", 0.1626, 0.3252, 0]], "relaxed_in": "r²SCAN", "starting_structure": "a measured one from the Crystallography Open Database"}, "ground_state": {"method": "r²SCAN", "program": "dft", "energy_above_hull_meV_per_atom": 0, "magnetic_order": "ferromagnetic", "kind_of_order_is_decided_in_this_method": false}, "notes_on_the_results": {"notes": ["The path also needs 1 other kind of hop, with a lower saddle, which this calculation left to the potential. Only hops between Si's own sites were tried, though in an alloy a path through another element's may be lower.", "The vacancy and the saddle were both started with a spin, and ended with none.", "On the potential's vacancy and saddle, r²SCAN found forces of 0.08 eV/Å (rms). Relaxing them in r²SCAN moved atoms by up to 0.06 Å. That took 1 step for the vacancy and 1 step for the saddle.", "Of 5 candidate hops, the potential has a finished band for 3. With no correction for the cell's size, it has the limiting hop's top at 0.84 eV. The lowest hops that this calculation left to the potential are one of 2.65 Å along ⟨1 −1 0⟩, with its top at 0.58 eV; one of 2.55 Å along ⟨1 −1 0⟩, at 0.68 eV. Those with no finished band include one of 3.05 Å in the ac plane, whose roughly relaxed middle lies at 2.25 eV.", "The easiest path, which crosses the crystal along a, or along a like direction in a separate row, takes 0.63 eV, by a calculation that rests partly on structures which only the potential relaxed.", "To the potential this lattice is squeezed, with a mean pressure of 4.5 GPa, which can shift its own values. PET-OMat takes no spins as input, and learned mostly from parallel ones.", "In the supercell the potential has 0.58 eV for the saddle that limits its own easiest path, and on the same structures, with no atom moved, a second potential, MACE-MPA-0, has 0.60 eV.", "The remaining notes are on the crystal's structure and ground state.", "The magnetic order is undecided, since the lowest states are too close to rank with confidence. DFT often gives a metal weak moments that the real one lacks, so this one's may not be real."]}, "run_times": {"this_property": ["The learned potential PET-OMat, relaxations and nudged elastic bands for a vacancy's hops, then single points of the smaller cell in MACE-MPA-0 (71 atoms, at least 3 paths, minima and saddles relaxed again with 215 atoms): 88 s on 16 vCPUs (AMD EPYC).", "The learned potential PET-OMat, finite-difference Hessian to precondition DFT's steps, 2 runs (71 atoms): 44 to 62 s each on 4 vCPUs (AMD EPYC).", "r²SCAN single point, 8 runs (71 atoms, 100 k-points, spin-polarised): 5.3 to 11 min each on 16 vCPUs (AMD EPYC), summing to 57 min.", "Together these used 16 vCPU-hours."]}}